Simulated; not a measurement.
{"series": "Exchange of hydroxide, oxide or water for C₃H₆O₃, to give Mo(VI) with 1 × L-lactate, at a net charge of q", "what_changes": "the net charge q, by protons", "about": "These values are gathered from the members' own records, and the series may have further members that aren't given here. A pair of members is compared in the methods that have both. The methods disagree on it if two put it in opposite orders, each by more than any stated margin, and it's otherwise too close to tell if one is within that margin. Signs are counted likewise. A percentage is null where the mean size is within the margin. Agreement between methods doesn't show that they're right.", "quantities": [{"quantity": "log₁₀ K of exchange, with 12 outer waters", "methods_and_checks": ["Single points in def2-TZVPD and SMD water, with any CCSD(T) in a local approximation (DLPNO) and near its basis limit, on B3LYP-D4's structures and vibrations of the lowest forms that a learned potential proposed, at 25 °C. Any CCSD(T) has ωB97M-V's outer waters. All methods share their arrangements, which scatter by about 6 kJ/mol a solute, so small differences between members may be chance. We found too few measured constants of this sort to check it. As a rough guide, this is the check of our binding constants. Against 553 binding constants that were measured, or follow from measured constants, ωB97M-V's values with 12 outer waters were 2.5 powers of ten off on average (50% of their mean size), with a mean error of +1.8.", "The local approximation can err more for a metal's oxo ions than for other species. On seven such reactions it was within 0.04 eV of canonical CCSD(T) for four, and off by 1.0, 2.2 and 2.3 powers of ten for the rest, the last being for HMnO₄'s pKa with no outer waters, which it puts at −2.0 against the canonical −4.3 (about 50% off)."], "members": [{"member": "q = 0", "note": "[MoO₂(OH)₂(H₂O)] + C₃H₆O₃ ⇌ [MoO₂(C₃H₅O₃)(OH)(H₂O)] + H₂O.", "ωB97M-V": 6.0, "PBE0-D3(BJ)": 4.9, "r²SCAN-D4": 5.5, "CCSD(T)": 7.0}, {"member": "q = −1", "note": "[MoO₃(OH)]⁻ + C₃H₆O₃ ⇌ [MoO₂(C₃H₄O₃)(OH)(H₂O)]⁻.", "ωB97M-V": 3.1, "PBE0-D3(BJ)": 0.8, "r²SCAN-D4": 3.1, "CCSD(T)": 2.7}, {"member": "q = −2", "note": "[MoO₄]²⁻ + C₃H₆O₃ ⇌ [MoO₃(C₃H₄O₃)]²⁻ + H₂O.", "ωB97M-V": 4.4, "PBE0-D3(BJ)": 2.7, "r²SCAN-D4": 2.9}]}, {"quantity": "log₁₀ K of exchange, with no outer waters", "methods_and_checks": ["Single points in def2-TZVPD and SMD water, with any CCSD(T) in a local approximation (DLPNO) and near its basis limit, on B3LYP-D4's structures and vibrations of the lowest forms that a learned potential proposed, at 25 °C. Each species' form was chosen by ωB97M-V, allowing for outer waters, and so needn't be its lowest without them, or in another method. We found too few measured constants of this sort to check it. As a rough guide, this is the check of our binding constants. Against 553 binding constants that were measured, or follow from measured constants, ωB97M-V's values with no outer waters were 9.3 powers of ten off on average (185% of their mean size), with a mean error of +9.3.", "The local approximation can err more for a metal's oxo ions than for other species. On seven such reactions it was within 0.04 eV of canonical CCSD(T) for four, and off by 1.0, 2.2 and 2.3 powers of ten for the rest, the last being for HMnO₄'s pKa with no outer waters, which it puts at −2.0 against the canonical −4.3 (about 50% off)."], "members": [{"member": "q = 0", "note": "[MoO₂(OH)₂(H₂O)] + C₃H₆O₃ ⇌ [MoO₂(C₃H₅O₃)(OH)(H₂O)] + H₂O.", "ωB97M-V": 1.4, "PBE0-D3(BJ)": 1.1, "r²SCAN-D4": 1.9, "LC-ωPBE-D3(BJ)": 1.7, "CCSD(T)": 2.5}, {"member": "q = −1", "note": "[MoO₃(OH)]⁻ + C₃H₆O₃ ⇌ [MoO₂(C₃H₄O₃)(OH)(H₂O)]⁻.", "ωB97M-V": 1.7, "PBE0-D3(BJ)": 0.6, "r²SCAN-D4": 2.9, "LC-ωPBE-D3(BJ)": 1.5, "CCSD(T)": 1.2}, {"member": "q = −2", "note": "[MoO₄]²⁻ + C₃H₆O₃ ⇌ [MoO₃(C₃H₄O₃)]²⁻ + H₂O.", "ωB97M-V": 6.1, "PBE0-D3(BJ)": 5.5, "r²SCAN-D4": 6.4, "LC-ωPBE-D3(BJ)": 6.3}]}, {"quantity": "the product's shortest bond from the centre to that ligand, in Å", "methods_and_checks": ["B3LYP-D4 in C-PCM water, with no outer waters. Each species' form was chosen by ωB97M-V, allowing for outer waters, and so needn't be its lowest without them, or in another method."], "members": [{"member": "q = 0", "note": "In [MoO₂(C₃H₅O₃)(OH)(H₂O)].", "B3LYP-D4": 1.933}, {"member": "q = −1", "note": "In [MoO₂(C₃H₄O₃)(OH)(H₂O)]⁻.", "B3LYP-D4": 1.93}, {"member": "q = −2", "note": "In [MoO₃(C₃H₄O₃)]²⁻.", "B3LYP-D4": 1.964}]}]}